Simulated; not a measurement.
{"material": "amorphous SiO₂/largely crystalline HfO₂ with an oxide layer of 50% Lu and 50% Pa", "family": "dipole layers between amorphous silica and largely crystalline hafnia", "design": {"dopant": "Lu", "codopant": "Pa", "share": 50}, "added_cations_1e14_per_cm2": {"Lu": 3.63, "Pa": 3.63}, "method": "Learned potentials made this structure. NEP89 quenched the two films, and PET-MAD relaxed them, and then, with every mass set to 25 u, melted the middle of the stack at 5000 K, held it at 3200 K for 4.5 ps, cooled it to 1400 K in 9 ps and then to 100 K, and relaxed it. r²SCAN at 500 eV (PAW, Γ point, dipole correction) then relaxed it for up to 12 steps, towards 0.12 eV/Å. Atoms tagged 0 stayed where the potentials put them, and those tagged 2 moved as one body. The undoped stacks' and crystalline oxides' values were calculated beforehand in the DFT code, with the same PAW files. A threshold shift is the vacuum step of a blank, which is the same stack with a layer of HfO₂, less this stack's.", "check_against_measurements": "This method missed its check: for six elements, differences between mean shifts were 0.32 V off, where 0.25 was allowed and predicting no change gives 0.44. That supports a large change's direction, and not its size. The other quantities are unchecked. No measured shift was compared for Lu. No measured shift was compared for Pa.", "limits": "There is no silicon channel, gate metal or fixed charge, and the layer was put at the interface by hand. The potentials have no explicit long-range electrostatics. PET-MAD's energies favour large dipoles more than r²SCAN's do, so it probably exaggerates differences between layers. The slab's free faces can set its gap. The melt's height is fixed by an assumed volume for each oxide, which the added thickness mostly repeats.", "note": "This is one small glass. Its step scatters from glass to glass by 0.6 to 1.2 V, depending on the layer, so only the mean of many is a prediction. A state's shares are as the DFT code divides it among the atoms, and another division would give other shares.", "zero_of_the_shifts": "The blank only adds HfO₂ to HfO₂, which should shift nothing, yet its vacuum step lies 0.26 ± 0.05 V from that of the stack with no layer, for an unknown cause. So the zero of these shifts is unsure by about that much, and those from the blank were mostly more negative than the measured ones.", "threshold_shift_of_all_cells_V": {"mean": 0.011, "standard_error": 0.061, "cells": 128, "mean_from_the_stack_with_no_layer": 0.276}, "r2SCAN": {"vacuum_step_hafnia_less_silica_eV": -2.257, "slab_gap_eV": 2.843, "highest_filled_state_shares": {"O": 0.93, "Si": 0.02, "Hf": 0.0, "Lu": 0.02, "Pa": 0.04}, "lowest_empty_state_shares": {"O": 0.11, "Si": 0.0, "Hf": 0.01, "Lu": 0.01, "Pa": 0.88}, "threshold_shift_V": 0.874, "largest_force_left_eV_per_angstrom": 0.055, "dopants": {"Lu": {"effective_coordination_number": 5.65, "oxygen_bond_angstrom": 2.236, "share_of_its_oxygens_on_Si": 0.6, "share_of_its_oxygens_on_Hf": 0.35}, "Pa": {"effective_coordination_number": 4.93, "oxygen_bond_angstrom": 2.166, "share_of_its_oxygens_on_Si": 0.25, "share_of_its_oxygens_on_Hf": 0.58}}, "Si_O_Si_bridges": 39, "oxygens_on_one_Si": 18, "O_O_bonds": 0}, "structure_from_the_learned_potentials": {"cell_angstrom": [10.5, 10.5, 30.0], "elements": "O O O O O O O O Si O Si O O O Si O Si O O Si O Si O O Si Si Si O O O Si O O O Si O Si O O O Si O O O O O O O O Si Si Si Si O Si O O O O Si O O Si O Si O Si O O O Si Si Hf O O Hf Hf O O O O Hf O O O O O Hf O Hf O O O O Hf O O Hf O Hf O Hf O O O O O O Hf O O O O Hf Hf Hf O Hf O O Hf O O O Hf O Hf O O O Hf Hf O O Hf O Hf O O O Hf O Hf O O O O O Lu Lu Pa O O Pa Pa O O O Pa O Lu O O Lu O O O O", "tags": "001010101101101100101000000111100101010101101000101000101111001110101011212122221212212111121121211212122211222212112122112122122122112111121211111111111111111111111111", "positions_angstrom": [[5.346, 7.885, 5.789], [6.791, 5.822, 6.19], [5.717, 2.168, 12.289], [0.037, 2.566, 7.005], [7.061, 6.63, 12.31], [3.437, 4.273, 8.424], [7.786, 4.088, 12.338], [1.665, 0.792, 6.037], [5.788, 0.515, 12.184], [10.291, 1.606, 10.263], [1.586, 2.216, 6.799], [7.219, 5.158, 10.056], [1.33, 9.866, 10.176], [2.336, 8.826, 7.535], [7.478, 10.042, 9.612], [1.667, 3.455, 10.107], [7.77, 0.373, 6.638], [4.191, 5.452, 6.165], [5.278, 4.645, 11.698], [1.474, 7.513, 8.012], [10.072, 10.172, 12.144], [8.383, 5.905, 6.459], [7.542, 0.557, 8.233], [5.347, 9.317, 7.985], [9.937, 8.491, 6.249], [5.214, 8.133, 9.1], [2.143, 9.734, 6.174], [0.278, 3.202, 12.266], [9.211, 1.311, 14.14], [3.93, 8.437, 10.033], [10.361, 10.496, 10.575], [5.153, 6.782, 8.184], [8.458, 3.424, 8.324], [3.274, 3.222, 12.695], [2.932, 2.97, 9.239], [6.527, 0.142, 13.638], [5.375, 6.476, 6.587], [6.895, 0.426, 16.27], [8.534, 5.994, 8.084], [8.36, 2.744, 16.279], [9.028, 3.075, 6.826], [1.941, 2.662, 18.762], [9.783, 4.421, 10.154], [8.937, 9.77, 6.338], [10.12, 6.712, 14.588], [9.098, 7.178, 5.712], [3.725, 9.862, 5.733], [1.899, 6.135, 7.232], [6.795, 0.294, 10.914], [8.52, 4.809, 9.194], [7.902, 1.447, 17.096], [2.922, 4.879, 6.993], [5.168, 9.394, 6.357], [10.449, 7.977, 7.703], [6.089, 9.961, 15.098], [0.84, 8.941, 5.47], [6.71, 8.552, 9.719], [9.08, 9.802, 9.845], [9.332, 9.237, 14.563], [0.188, 3.15, 10.666], [6.382, 10.398, 5.924], [2.355, 1.893, 8.185], [2.328, 8.536, 10.518], [4.125, 2.588, 10.261], [10.025, 10.445, 13.727], [8.192, 1.866, 6.129], [4.55, 3.193, 11.729], [2.261, 3.598, 6.201], [1.669, 7.341, 9.603], [8.988, 4.465, 5.974], [1.24, 6.666, 14.754], [6.819, 5.212, 11.621], [4.012, 2.391, 24.105], [1.672, 0.774, 20.733], [2.723, 4.144, 24.475], [2.194, 4.13, 17.02], [1.347, 4.143, 23.005], [0.225, 9.393, 22.709], [8.004, 5.886, 22.514], [7.999, 9.388, 22.514], [9.131, 4.369, 20.524], [4.009, 9.391, 24.106], [0.333, 8.414, 17.252], [5.478, 5.892, 22.707], [5.163, 7.641, 24.526], [4.702, 2.231, 18.891], [2.751, 9.391, 22.522], [5.56, 4.097, 18.664], [5.938, 2.974, 15.067], [1.612, 3.828, 13.557], [4.112, 9.868, 18.496], [7.969, 7.64, 24.467], [6.868, 7.625, 20.943], [1.494, 0.509, 17.054], [1.346, 7.644, 23.007], [1.641, 7.691, 20.831], [2.718, 0.641, 24.477], [3.071, 9.55, 20.482], [1.687, 9.427, 19.051], [4.015, 5.891, 24.103], [9.83, 2.062, 19.692], [6.598, 4.143, 23.0], [4.327, 0.618, 20.778], [10.409, 7.644, 24.53], [5.165, 4.142, 24.528], [2.721, 7.644, 24.478], [8.651, 6.896, 17.042], [1.393, 5.739, 16.126], [9.257, 9.391, 24.098], [2.754, 5.895, 22.522], [0.227, 2.394, 22.709], [5.473, 9.394, 22.71], [2.276, 8.384, 12.093], [9.259, 2.392, 24.099], [0.538, 0.632, 18.892], [0.302, 3.954, 19.534], [5.161, 0.643, 24.53], [3.147, 2.394, 20.404], [7.968, 0.644, 24.463], [10.408, 0.642, 24.527], [8.055, 9.132, 20.351], [7.504, 4.69, 18.395], [7.97, 4.145, 24.476], [6.637, 3.97, 20.791], [6.59, 0.643, 22.998], [8.001, 2.4, 22.515], [5.634, 0.462, 19.168], [0.23, 5.894, 22.714], [10.412, 4.141, 24.529], [9.331, 0.634, 17.288], [1.344, 0.643, 23.005], [9.259, 5.89, 24.101], [9.843, 9.673, 19.647], [2.96, 7.417, 18.063], [6.593, 7.643, 22.997], [9.076, 7.248, 19.815], [0.421, 7.688, 19.147], [4.271, 7.981, 20.662], [7.193, 1.891, 18.504], [2.753, 2.389, 22.523], [7.601, 5.833, 20.178], [5.475, 2.394, 22.709], [8.04, 2.543, 20.424], [4.092, 4.19, 20.322], [4.029, 4.619, 17.524], [7.125, 9.544, 18.655], [4.474, 9.817, 15.255], [7.74, 5.287, 14.864], [2.864, 9.7, 13.553], [8.689, 8.992, 16.688], [3.507, 6.224, 20.126], [0.134, 3.652, 17.44], [1.057, 0.325, 14.225], [2.55, 9.088, 16.998], [7.508, 2.983, 14.067], [1.058, 5.733, 18.912], [1.628, 3.946, 20.963], [2.066, 8.063, 14.967], [9.302, 5.157, 16.27], [10.196, 3.84, 14.786], [0.136, 1.892, 15.754], [5.566, 6.005, 19.426], [7.073, 0.638, 20.805], [8.077, 7.289, 13.976], [4.331, 10.411, 12.229], [6.891, 8.558, 15.293], [1.855, 5.753, 13.574], [2.091, 3.006, 15.417]]}, "structure_after_r2SCAN": {"cell_angstrom": [10.5, 10.5, 30.0], "elements": "O O O O O O O O Si O Si O O O Si O Si O O Si O Si O O Si Si Si O O O Si O O O Si O Si O O O Si O O O O O O O O Si Si Si Si O Si O O O O Si O O Si O Si O Si O O O Si Si Hf O O Hf Hf O O O O Hf O O O O O Hf O Hf O O O O Hf O O Hf O Hf O Hf O O O O O O Hf O O O O Hf Hf Hf O Hf O O Hf O O O Hf O Hf O O O Hf Hf O O Hf O Hf O O O Hf O Hf O O O O O Lu Lu Pa O O Pa Pa O O O Pa O Lu O O Lu O O O O", "tags": "001010101101101100101000000111100101010101101000101000101111001110101011212122221212212111121121211212122211222212112122112122122122112111121211111111111111111111111111", "positions_angstrom": [[5.346, 7.885, 5.789], [6.791, 5.822, 6.19], [5.769, 2.076, 12.303], [0.037, 2.566, 7.005], [7.177, 6.434, 12.493], [3.437, 4.273, 8.424], [7.811, 3.866, 12.302], [1.665, 0.792, 6.037], [5.931, 0.44, 12.208], [10.313, 1.616, 10.296], [1.586, 2.216, 6.799], [7.257, 5.169, 10.11], [1.369, 9.881, 10.16], [2.336, 8.826, 7.535], [7.528, 10.021, 9.592], [1.694, 3.46, 10.128], [7.77, 0.373, 6.638], [4.191, 5.452, 6.165], [5.336, 4.546, 11.732], [1.474, 7.513, 8.012], [10.101, 10.145, 12.113], [8.383, 5.905, 6.459], [7.542, 0.557, 8.233], [5.347, 9.317, 7.985], [9.937, 8.491, 6.249], [5.214, 8.133, 9.1], [2.143, 9.734, 6.174], [0.345, 3.247, 12.282], [9.397, 1.156, 14.237], [3.928, 8.429, 10.028], [10.394, 10.499, 10.549], [5.153, 6.782, 8.184], [8.458, 3.424, 8.324], [3.341, 3.024, 12.646], [2.932, 2.97, 9.239], [6.691, 0.197, 13.701], [5.375, 6.476, 6.587], [7.102, 0.376, 16.343], [8.534, 5.994, 8.084], [8.65, 2.636, 16.247], [9.028, 3.075, 6.826], [2.337, 2.287, 18.755], [9.796, 4.418, 10.147], [8.937, 9.77, 6.338], [10.42, 6.489, 14.524], [9.098, 7.178, 5.712], [3.725, 9.862, 5.733], [1.899, 6.135, 7.232], [6.937, 0.264, 10.947], [8.52, 4.809, 9.194], [8.265, 1.32, 17.056], [2.922, 4.879, 6.993], [5.168, 9.394, 6.357], [10.449, 7.977, 7.703], [6.318, 9.926, 15.134], [0.84, 8.941, 5.47], [6.72, 8.553, 9.714], [9.135, 9.793, 9.796], [9.579, 9.058, 14.525], [0.21, 3.167, 10.683], [6.382, 10.398, 5.924], [2.355, 1.893, 8.185], [2.328, 8.532, 10.486], [4.166, 2.546, 10.214], [10.172, 10.321, 13.7], [8.192, 1.866, 6.129], [4.619, 3.091, 11.69], [2.261, 3.598, 6.201], [1.659, 7.334, 9.601], [8.988, 4.465, 5.974], [1.523, 6.52, 14.723], [6.893, 5.086, 11.684], [4.579, 2.108, 24.039], [2.199, 0.463, 20.714], [3.29, 3.861, 24.409], [2.508, 4.028, 16.988], [1.913, 3.86, 22.939], [0.791, 9.11, 22.643], [8.571, 5.603, 22.449], [8.565, 9.105, 22.448], [9.591, 4.115, 20.389], [4.575, 9.108, 24.04], [0.667, 8.175, 17.23], [6.044, 5.609, 22.642], [5.73, 7.358, 24.46], [5.125, 1.938, 18.762], [3.317, 9.108, 22.457], [6.018, 3.812, 18.617], [6.142, 2.848, 15.175], [1.765, 3.744, 13.546], [4.644, 9.54, 18.414], [8.535, 7.357, 24.401], [7.423, 7.362, 20.868], [1.897, 0.23, 16.982], [1.912, 7.361, 22.941], [2.133, 7.434, 20.765], [3.284, 0.358, 24.411], [3.607, 9.191, 20.404], [2.199, 9.212, 18.965], [4.581, 5.608, 24.037], [10.326, 1.764, 19.728], [7.164, 3.86, 22.934], [4.845, 0.304, 20.68], [10.976, 7.361, 24.464], [5.731, 3.859, 24.462], [3.287, 7.361, 24.413], [8.728, 6.766, 16.514], [1.712, 5.611, 16.106], [9.824, 9.108, 24.032], [3.321, 5.612, 22.456], [0.793, 2.111, 22.643], [6.04, 9.11, 22.644], [2.258, 8.356, 12.065], [9.826, 2.109, 24.033], [1.06, 0.396, 18.881], [0.789, 3.656, 19.519], [5.727, 0.36, 24.464], [3.649, 2.093, 20.33], [8.534, 0.361, 24.397], [10.974, 0.359, 24.461], [8.57, 8.885, 20.266], [7.946, 4.571, 18.209], [8.537, 3.862, 24.41], [7.163, 3.692, 20.68], [7.157, 0.36, 22.932], [8.568, 2.117, 22.449], [6.11, 0.205, 19.066], [0.796, 5.611, 22.648], [10.978, 3.858, 24.463], [9.683, 0.5, 17.232], [1.91, 0.36, 22.939], [9.825, 5.607, 24.035], [10.384, 9.394, 19.68], [3.282, 7.199, 18.092], [7.16, 7.36, 22.931], [9.522, 6.965, 19.501], [0.938, 7.44, 19.052], [4.731, 7.58, 20.608], [7.634, 1.76, 18.509], [3.319, 2.106, 22.457], [8.069, 5.585, 20.053], [6.041, 2.11, 22.644], [8.541, 2.243, 20.393], [4.652, 3.848, 20.338], [4.304, 4.453, 17.765], [7.661, 9.329, 18.561], [4.697, 9.752, 15.342], [8.065, 4.904, 14.797], [3.004, 9.555, 13.511], [9.067, 8.814, 16.681], [3.913, 5.844, 20.006], [0.538, 3.439, 17.448], [1.23, 0.196, 14.15], [3.043, 8.889, 16.937], [7.618, 2.763, 14.04], [1.597, 5.42, 18.888], [2.183, 3.699, 20.893], [2.374, 7.919, 14.963], [9.536, 4.902, 16.25], [10.533, 3.659, 14.836], [0.507, 1.695, 15.731], [6.015, 5.696, 19.412], [7.579, 0.337, 20.73], [8.299, 7.074, 14.132], [4.541, 10.209, 12.269], [7.099, 8.533, 15.272], [2.207, 5.635, 13.554], [2.418, 2.893, 15.402]]}, "run_times": ["melt and quench of 2 cells with the learned potential PET-MAD, 64 runs (168 atoms): 2,762 to 5,632 s each on 4 vCPUs (AMD EPYC, Intel Xeon).", "r²SCAN relaxation, 128 runs (168 atoms): 359 to 2,607 s each on 16 vCPUs (AMD EPYC, Intel Xeon).", "HSE06 single point, 4 runs (168 atoms): 468 to 1,078 s each on 16 vCPUs (AMD EPYC, Intel Xeon)."]}